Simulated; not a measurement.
{"formula": "MnNi5Se", "space_group": "P4/mmm", "property": "orbital make-up of the electronic states", "method": {"name": "r²SCAN, with Löwdin's projections of the states", "program": "our DFT code", "known_error": "In our tests on 61 crystals, our DFT code and VASP agreed within 0.05 eV on a centre and 1 point on a share nine times in ten, but another choice of orbitals often changes a share by 10 to 60% of itself, and typically moves a centre by 0.1 eV, or by 0.3 for an early metal's d and 0.7 for a metal's p."}, "notes": ["Our DFT code projects the states on free atoms' orbitals, made orthogonal by Löwdin's method, and our own script averages over energy, so counts and shares are approximate.", "A shell's centre is the mean energy of the middle 80% of its filled states, over all its element's atoms, and its marks are the means around their 10% and 90% points. Its count includes its share of the bonds, so a formally empty shell has one too.", "Energies are from the Fermi level, and states are counted down to −12 eV, or −17 for Se 4p. A shell may have gaps between its marks, so its centre is a mean and needn't be a level. Weight in a distant band can pull a mark far out, and the centre too.", "Densities of states are of both spins, and are converged to about 5%, except beside narrow peaks and in dips. Those at the Fermi level are averaged over about 0.1 eV, so beside a steep edge they take in its tail.", "The rest of the states lies in shells that aren't named, such as most elements' outer s, or in no orbital, as between the atoms. Most metals' empty p shells aren't projected on, so their neighbours' counts and shares take in part of that weight.", "These states are calculated without spin–orbit coupling, which would split Se 4p.", "The remaining notes are on the crystal's structure and ground state.", "r²SCAN can give a metal moments that are too large, or that the real one lacks, and can choose the wrong order."], "structure": {"cell": {"a": 3.582, "c": 6.731}, "sites": [["Mn", "1a", 0, 0, 0], ["Ni", "1c", 0.5, 0.5, 0], ["Ni", "4i", 0, 0.5, 0.2636], ["Se", "1d", 0.5, 0.5, 0.5]], "relaxed_in": "r²SCAN", "starting_structure": "a calculated one from the Alexandria database"}, "values": {"filled_shells": {"Mn 3d": {"electrons_per_atom": 5.7, "centre_eV": -2.73, "lower_mark_eV": -4.5, "upper_mark_eV": -0.8}, "Ni 3d": {"electrons_per_atom": 8.9, "centre_eV": -2.13, "lower_mark_eV": -4.0, "upper_mark_eV": -0.9}, "Se 4p": {"electrons_per_atom": 4.6, "centre_eV": -6.06, "lower_mark_eV": -7.8, "upper_mark_eV": -2.2}}, "states_at_the_fermi_level_per_eV_per_atom": 0.45, "mean_states_per_eV_per_atom_in_ranges_from_the_fermi_level": {"−1.5 to 0 eV": 1.6, "−0.3 to 0 eV": 0.43, "0 to 0.3 eV": 0.68, "0 to 1.5 eV": 0.52}, "shares_at_the_fermi_level_percent": {"Ni 3d": 83, "Se 4p": 4, "Mn 3d": 2, "the rest": 11}, "states_at_the_fermi_level_per_eV_per_atom_of_its_element": {"Mn 3d": 0.063, "Ni 3d": 0.52, "Se 4p": 0.12}}, "ground_state": {"method": "r²SCAN", "program": "our DFT code", "energy_above_hull_meV_per_atom": 147, "magnetic_order": "antiferromagnetic"}, "notes_on_the_results": {"notes": ["Within 1.5 eV of the Fermi level the density of states, per eV and atom and averaged over about 0.1 eV, is highest (2.75) at −1.45 eV. Within 1.5 eV of the Fermi level it is lowest (0.27) at +0.85 eV."]}, "run_times": {"this_property": ["Our DFT code, r²SCAN single point with density of states (14 atoms, 300 k-points, 1,620-point k-mesh for the density of states, spin-polarised): 25 s on 16 vCPUs (AMD EPYC)."]}}